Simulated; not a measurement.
{"subject": "Diffusion of F along the coincidence interface of Ir(111) with N-terminated wurtzite AlN(000-1)", "series": ["Solutes and the host's own atoms diffusing along the coincidence interface of Ir(111) with N-terminated wurtzite AlN(000-1), in which the moving element changes", "Diffusion of F along interfaces of Ir (fcc), in which the liner or cap changes"], "method": "Plane-wave PAW r²SCAN in our DFT code, at a cutoff of 570 eV, with no spin–orbit coupling, zero-point energy, tunnelling or entropy. The periodic cell has 141 sites and one defect, 9.4 Å from its images. Its size is fixed, as are the atoms at its second interface, 13.2 Å away through the Ir and 10.3 Å on the other side. The perfect crystal's cell has 108 sites, and meshes that are about as dense. A learned potential proposed the defect's forms and the hops between them, some of several atoms at once, from 4.5 Å into the Ir, where heights are negative, to 1.0 Å beyond the interface. The guest wasn't tried on the sites of the AlN or inside that, where it may lie lower. An optimiser of ours then relaxed on r²SCAN's forces the forms that might be lowest, and the forms and saddles of the lowest routes, aiming at 0.03 eV/Å, on 6 k-points and with a Gaussian smearing of 0.25 eV. Those runs had no spin. It passed by those of the host's hops that the potential, corrected by the case's DFT results, put about 0.3 eV or more under their route's top. Hops in which atoms pass from site to site in a ring round the cell were left out. Each relaxed hop was traced from end to end, in steps that move no atom by more than about 1 Å, so a short one may have no points but its ends and its top. No frequencies were calculated. Each energy is a single point on 31 k-points, with a search for lower electronic states, extrapolated from a smearing of 0.15 eV. There the program solves a few k-points and interpolates to the rest, and the search's trials take a coarser mesh. The other methods are such single points on r²SCAN's deciding structures, on 31 k-points, scaled to their own volume of Ir: PBEsol (510 eV, lengths × 0.9959) and RPBE (510 eV, lengths × 1.011). Lengths, charges and moments are r²SCAN's. A route is a chain of hops that carries F on without end, at least partly along the named direction, and its migration barrier is its highest point over that defect's lowest form. A guest and its vacancy or extra atom travel together, within about half the cell's width, so routes on which they part are left out. Each activation energy counts from the lowest state in its own cell, so where the interface binds the mover it can have a higher one than the crystal and still carry more. An activation energy adds the cost of forming that defect from the lowest state of F in the same cell, with the host's atoms taken from or given to the perfect crystal.", "known_errors": "In random cases without a gap, a second search, twice as hard and on another potential, changed the easiest direction's value by 0.03 eV on average (2% of the mean value), and by over 0.1 eV in 4 of 32, and the other direction's by 0.02 eV on average (1% of the mean value), and by over 0.1 eV in 3 of 32. In tests, mostly of metals' grain boundaries, a new search in a cell of about twice the area changed the easiest direction's value by 0.15 eV on average (8% of the mean value), and by over 0.1 eV in 7 of 12, and the other direction's by 0.13 eV on average (6% of the mean value), and by over 0.1 eV in 3 of 11. One ordered boundary or interface at 0 K isn't a real one, which is more disordered and has many routes.", "lab_check": "This sort missed its lab check, of activation energies along wires' interfaces. Differences between liners or caps were off by 0.39 eV, or 128% of their measured size. Real liners and caps are often amorphous, and ours are crystals.", "clean_interface": {"method": "r²SCAN", "surface_cells_of_wire_and_partner": [4, 3], "angle_between_their_shortest_lattice_vectors_deg": 30.0, "wire_strain_percent": 0, "partner_principal_strains_percent": [1.0, 1.0], "wire_thickness_A": 13.2, "partner_thickness_A": 10.2, "wire_atoms_in_a_full_layer": 12, "wire_atoms_added_at_the_interface": -3, "wires_outer_layers": [{"atoms": 9, "spacing_from_the_partners_first_layer_A": 2.0}], "pairs_across_the_interface": {"Ir-Al": {"shortest_A": 3.0, "within_3.14_A": {"pairs_per_nm2": 23.4, "mean_A": 3.01}}, "Ir-N": {"shortest_A": 2.09, "within_2.54_A": {"pairs_per_nm2": 11.7, "mean_A": 2.09}}}, "work_of_parting_one_layer_within_the_wire_J_m2": 5.05, "found_by": "learned potentials' searches over translations and the number of the wire's atoms, with the lowest forms relaxed in r²SCAN. The orientation and termination were chosen, and the interface was kept sharp."}, "in_the_perfect_crystal": [{"defect": "F on a site", "searched": {"PET-MAD": {"starts": 5, "forms": 2}, "r²SCAN": {"forms": 1}}, "forms": [{"form": "A", "F": {"neighbours_A": {"Ir": [2.34, 2.34, 2.34]}, "next_atom_beyond_those_A": 2.79, "Voronoi_volume_A3": 14.2, "from_the_nearest_Ir_site_A": 0.56, "Bader_charge_e": -0.66}, "over_the_lowest_form_eV": {"r²SCAN": 0.0}}], "lowest_form_over_the_lowest_state_of_F_here_eV": {"r²SCAN": 0.0, "PBEsol": 0.0, "RPBE": 0.0}}, {"defect": "F in place of Ir, with one Ir vacancy", "searched": {"PET-MAD": {"starts": 24, "forms": 6, "paths": 113}, "r²SCAN": {"forms": 1, "paths": 1, "further_tops_looked_at": 3}}, "forms": [{"form": "A", "F": {"neighbours_A": {"Ir": [2.09, 2.09]}, "next_atom_beyond_those_A": 2.74, "Voronoi_volume_A3": 17.2, "from_the_nearest_Ir_site_A": 1.43, "Bader_charge_e": -0.64}, "emptiest_Ir_site_before_it_was_emptied": {"neighbours_A": {"Ir": [2.72, 2.72, 2.72, 2.72, 2.72, 2.72, 2.72, 2.72, 2.72, 2.72, 2.72, 2.72]}, "next_atom_beyond_those_A": 3.84, "Voronoi_volume_A3": 14.2}, "nearest_atom_to_that_site_now_A": 1.43, "F_to_that_A": 1.43, "over_the_lowest_form_eV": {"r²SCAN": 0.0}}], "lowest_form_over_the_lowest_state_of_F_here_eV": {"r²SCAN": 0.3, "PBEsol": 0.64, "RPBE": 0.31}, "main_hops": [{"hop": 1, "between_forms": ["A", "A"], "atoms_that_move_A": [["Ir", 2.79], ["F", 1.5]], "F_at_the_top": {"neighbours_A": {"Ir": [2.04]}, "next_atom_beyond_those_A": 2.57, "Voronoi_volume_A3": 13.5, "Bader_charge_e": -0.67}, "top_over_its_two_ends_eV": {"r²SCAN": [2.64, 2.64]}, "top_over_the_lowest_form_eV": {"r²SCAN": 2.64}}], "lowest_route_in_any_direction": {"hops_in_a_repeat": 4, "repeat_A": 2.72, "highest_hop": 1, "migration_barrier_eV": {"r²SCAN": 2.64, "PBEsol": 2.63, "RPBE": 2.5}}}, {"defect": "F as an interstitial", "searched": {"PET-MAD": {"starts": 23, "forms": 2, "paths": 10}, "r²SCAN": {"forms": 1, "paths": 2, "further_tops_looked_at": 2}}, "forms": [{"form": "A", "F": {"neighbours_A": {"Ir": [2.01, 2.01, 2.01, 2.01]}, "next_atom_beyond_those_A": 3.17, "Voronoi_volume_A3": 11.3, "Bader_charge_e": -0.66}, "over_the_lowest_form_eV": {"r²SCAN": 0.0}}], "lowest_form_over_the_lowest_state_of_F_here_eV": {"r²SCAN": 2.28, "PBEsol": 2.54, "RPBE": 2.42}, "main_hops": [{"hop": 1, "between_forms": ["A", "A"], "atoms_that_move_A": [["F", 1.92]], "F_at_the_top": {"neighbours_A": {"Ir": [1.98, 2.0, 2.21, 2.22, 2.44, 2.45]}, "next_atom_beyond_those_A": 2.9, "Voronoi_volume_A3": 10.4, "Bader_charge_e": -0.69}, "top_over_its_two_ends_eV": {"r²SCAN": [1.59, 1.59]}, "top_over_the_lowest_form_eV": {"r²SCAN": 1.59}}], "lowest_route_in_any_direction": {"hops_in_a_repeat": 2, "repeat_A": 2.72, "highest_hop": 1, "migration_barrier_eV": {"r²SCAN": 1.59, "PBEsol": 1.3, "RPBE": 1.27}}}], "at_the_interface": [{"defect": "F on a site", "searched": {"PET-MAD": {"starts": 15, "forms": 3}, "r²SCAN": {"forms": 2}}, "forms": [{"form": "A", "F": {"height_A": -0.91, "neighbours_A": {"Ir": [2.2, 2.26, 2.41], "N": [2.54, 2.55], "Al": [2.62]}, "next_atom_beyond_those_A": 3.03, "Voronoi_volume_A3": 16.2, "from_the_nearest_Ir_site_A": 1.64, "Bader_charge_e": -0.69}, "over_the_lowest_form_eV": {"r²SCAN": 0.0}}], "lowest_form_over_the_lowest_state_of_F_here_eV": {"r²SCAN": 1.55, "PBEsol": 1.61, "RPBE": 1.25}}, {"defect": "F in place of Ir, with one Ir vacancy", "not_calculated": "The learned potential put this defect's forms, and any routes that it found, over 1 eV above another's."}, {"defect": "F as an interstitial", "searched": {"PET-MAD": {"starts": 75, "forms": 11, "paths": 42}, "r²SCAN": {"forms": 3, "paths": 4, "further_tops_looked_at": 8}}, "forms": [{"form": "A", "F": {"height_A": -0.59, "neighbours_A": {"Al": [1.85]}, "next_atom_beyond_those_A": 2.5, "Voronoi_volume_A3": 13.3, "Bader_charge_e": -0.81}, "over_the_lowest_form_eV": {"r²SCAN": 0.0}}, {"form": "B", "F": {"height_A": -0.68, "neighbours_A": {"Al": [1.97], "Ir": [2.27, 2.33], "N": [2.42, 2.43]}, "next_atom_beyond_those_A": 2.75, "Voronoi_volume_A3": 15.2, "Bader_charge_e": -0.77}, "atoms_between_sites": ["F", "Ir"], "host_atoms_well_off_their_sites": 1, "over_the_lowest_form_eV": {"r²SCAN": 0.52}}, {"form": "C", "F": {"height_A": -0.62, "neighbours_A": {"Al": [2.03], "Ir": [2.11, 2.16, 2.44], "N": [2.39, 2.53, 2.58]}, "next_atom_beyond_those_A": 2.88, "Voronoi_volume_A3": 13.5, "Bader_charge_e": -0.75}, "atoms_between_sites": ["F", "Ir", "Ir"], "host_atoms_well_off_their_sites": 2, "over_the_lowest_form_eV": {"r²SCAN": 1.58}}], "lowest_form_over_the_lowest_state_of_F_here_eV": {"r²SCAN": 0.0, "PBEsol": 0.0, "RPBE": 0.0}, "main_hops": [{"hop": 1, "between_forms": ["B", "B"], "atoms_that_move_A": [["Ir", 1.54], ["Ir", 1.52], ["F", 1.15]], "F_at_the_top": {"height_A": -0.68, "neighbours_A": {"Al": [1.87]}, "next_atom_beyond_those_A": 2.29, "Voronoi_volume_A3": 15.0, "Bader_charge_e": -0.81}, "top_over_its_two_ends_eV": {"r²SCAN": [0.51, 0.51]}, "top_over_the_lowest_form_eV": {"r²SCAN": 1.03}}, {"hop": 2, "between_forms": ["B", "C"], "atoms_that_move_A": [["F", 2.28], ["Ir", 0.98]], "F_at_the_top": {"height_A": -0.61, "neighbours_A": {"Al": [2.03], "Ir": [2.11, 2.13]}, "next_atom_beyond_those_A": 2.39, "Voronoi_volume_A3": 13.5, "Bader_charge_e": -0.75}, "top_over_its_two_ends_eV": {"r²SCAN": [1.07, 0.02]}, "top_over_the_lowest_form_eV": {"r²SCAN": 1.59}}, {"hop": 3, "between_forms": ["B", "C"], "atoms_that_move_A": [["F", 2.79], ["Ir", 1.23], ["Ir", 0.97]], "F_at_the_top": {"height_A": -0.62, "neighbours_A": {"Al": [2.04], "Ir": [2.06]}, "next_atom_beyond_those_A": 2.3, "Voronoi_volume_A3": 14.1, "Bader_charge_e": -0.75}, "top_over_its_two_ends_eV": {"r²SCAN": [1.17, 0.12]}, "top_over_the_lowest_form_eV": {"r²SCAN": 1.69}}], "lowest_route_along_[-101]": {"hops_in_a_repeat": 3, "repeat_A": {"[-101]": 2.72, "[1-21]": 4.71}, "highest_hop": 3, "migration_barrier_eV": {"r²SCAN": 1.69, "PBEsol": 1.75, "RPBE": 1.57}}, "lowest_route_along_[1-21]": {"hops_in_a_repeat": 3, "repeat_A": {"[-101]": 2.72, "[1-21]": 4.71}, "highest_hop": 3, "migration_barrier_eV": {"r²SCAN": 1.69, "PBEsol": 1.75, "RPBE": 1.57}}}], "result": {"in the perfect crystal": {"carried_in_r²SCAN_by": "F in place of Ir, with one Ir vacancy", "activation_energy_eV": {"r²SCAN": 2.94, "PBEsol": 3.27, "RPBE": 2.81}}, "along [-101]": {"carried_in_r²SCAN_by": "F as an interstitial", "activation_energy_eV": {"r²SCAN": 1.69, "PBEsol": 1.75, "RPBE": 1.57}}, "along [1-21]": {"carried_in_r²SCAN_by": "F as an interstitial", "activation_energy_eV": {"r²SCAN": 1.69, "PBEsol": 1.75, "RPBE": 1.57}}, "segregation_energy_eV_negative_if_bound": {"r²SCAN": -3.34, "PBEsol": -3.44, "RPBE": -3.06}, "easiest_top_over_the_lowest_state_in_the_perfect_crystal_eV": {"r²SCAN": -1.65, "PBEsol": -1.68, "RPBE": -1.5}, "easiest_direction_less_the_perfect_crystal_eV": {"r²SCAN": -1.24, "PBEsol": -1.52, "RPBE": -1.24}, "agreement": "The methods agree on the sign. In r²SCAN, PBEsol and RPBE the activation energy is lower along the interface. They span 0.28 eV, or 18% of the largest.", "with_the_segregation_energy_counted": {"about": "That difference plus the segregation energy is the change in the activation energy of the flux of F, while it's dilute and in equilibrium with the perfect crystal. A strongly bound one soon fills its sites, and then gains less.", "easiest_direction_less_the_perfect_crystal_eV": {"r²SCAN": -4.59, "PBEsol": -4.95, "RPBE": -4.3}, "agreement": "The methods agree on the sign. In r²SCAN, PBEsol and RPBE that flux has a lower activation energy along the interface. They span 0.65 eV, or 13% of the largest."}, "second_code": "On the same structures and the relaxations' k-points, r²SCAN gives the easiest route a migration barrier of 1.71 eV in our DFT code and 1.71 eV in VASP, 0% apart.", "log10_rates": {"about": "The common logarithm of (kT/h) exp(−E/kT), per second, with that activation energy as E. The prefactor is assumed, and entropies and correlation are left out, so it may be off by a few powers of ten.", "at_100_C": {"easiest direction": {"r²SCAN": -9.9, "PBEsol": -10.7, "RPBE": -8.3, "spread": 2.4}, "perfect crystal": {"r²SCAN": -26.8, "PBEsol": -31.3, "RPBE": -25.1, "spread": 6.2}}, "at_400_C": {"easiest direction": {"r²SCAN": 0.5, "PBEsol": 0.0, "RPBE": 1.4, "spread": 1.4}, "perfect crystal": {"r²SCAN": -8.9, "PBEsol": -11.3, "RPBE": -7.9, "spread": 3.4}}}}, "structures": {"of": "F as an interstitial, at the interface, relaxed in r²SCAN", "cell_A": [[8.1561, 4.7089, 0.0], [-8.1561, 4.7089, 0.0], [0.0, 0.0, 23.4527]], "interface_at_z_A": 11.73, "symbols": "Ir Ir Ir Ir N N N Al Al Al Ir Ir Ir Ir N N N Al Al Al Ir Ir Ir Ir N N N Al Al Al Ir Ir Ir Ir Ir Ir Ir Ir Ir Ir Ir Ir Ir Ir Ir Ir N N N Al Al Al N N N Al Al Al N N N Al Al Al Ir Ir Ir Ir Ir Ir Ir Ir Ir Ir Ir Ir Ir Ir Ir Ir Ir Ir Ir N N N Al Al Al N N N Al Al Al N N N Al Al Al Ir Ir Ir Ir Ir Ir Ir Ir Ir Ir Ir Ir Ir Ir Ir Ir Ir Ir Ir N N N Al Al Al N N N Al Al Al N N N Al Al Al Ir Ir Ir F", "lowest_form_A": [[0.44, 2.36, 23.18], [-0.91, 4.7, 23.17], [1.83, 4.71, 23.18], [3.16, 2.33, 23.18], [-0.91, 4.7, 20.17], [4.53, 1.56, 20.08], [1.81, 3.13, 20.09], [0.01, 3.1, 20.73], [2.68, 4.7, 20.73], [2.74, 1.59, 20.73], [-2.28, 7.07, 23.18], [-3.63, 9.41, 23.17], [-0.89, 9.42, 23.18], [0.45, 7.04, 23.18], [-3.63, 9.41, 20.17], [1.81, 6.27, 20.08], [-0.91, 7.84, 20.09], [-2.7, 7.81, 20.73], [-0.04, 9.41, 20.73], [0.02, 6.3, 20.73], [3.16, 7.07, 23.18], [1.81, 9.41, 23.17], [4.55, 9.42, 23.18], [5.88, 7.04, 23.18], [1.81, 9.41, 20.17], [7.25, 6.27, 20.08], [4.53, 7.84, 20.09], [2.73, 7.81, 20.73], [5.4, 9.41, 20.73], [5.45, 6.3, 20.73], [1.82, 1.56, 1.93], [0.44, 3.91, 1.93], [-2.27, 3.93, 1.93], [4.53, 1.56, 1.94], [3.18, 0.76, 4.15], [1.81, 3.13, 4.13], [-0.92, 3.14, 4.15], [0.46, 0.79, 4.15], [1.81, 4.7, 6.36], [3.17, 2.35, 6.36], [0.45, 2.35, 6.36], [-0.91, 4.7, 6.36], [3.19, 3.89, 8.58], [4.53, 1.57, 8.63], [1.78, 1.56, 8.58], [0.47, 3.95, 8.57], [-0.12, 3.14, 12.76], [0.01, 0.02, 12.73], [2.78, 1.46, 12.76], [-0.92, 4.71, 13.29], [4.54, 1.56, 13.32], [1.81, 3.13, 12.98], [-0.91, 4.71, 15.18], [4.54, 1.57, 15.2], [1.81, 3.13, 15.06], [0.02, 3.14, 15.71], [2.71, 4.68, 15.71], [2.7, 1.58, 15.71], [0.0, 3.14, 17.62], [2.72, 4.7, 17.62], [2.71, 1.56, 17.62], [-0.9, 4.7, 18.22], [4.53, 1.56, 18.19], [1.81, 3.13, 18.2], [-0.66, 3.15, 10.74], [0.3, 0.5, 10.73], [3.04, 0.98, 10.74], [-0.9, 6.27, 1.93], [-2.28, 8.62, 1.93], [-4.99, 8.64, 1.93], [1.81, 6.27, 1.94], [0.46, 5.47, 4.15], [-0.91, 7.84, 4.13], [-3.64, 7.85, 4.15], [-2.25, 5.5, 4.16], [-0.9, 9.41, 6.36], [0.45, 7.06, 6.36], [-2.27, 7.06, 6.36], [-3.62, 9.41, 6.36], [0.46, 8.59, 8.59], [1.81, 6.27, 8.63], [-0.94, 6.29, 8.59], [-2.24, 8.65, 8.59], [-2.75, 7.84, 12.73], [-2.71, 4.74, 12.73], [0.02, 6.25, 12.73], [-3.61, 9.42, 13.29], [1.81, 6.28, 13.32], [-0.91, 7.84, 13.19], [-3.62, 9.41, 15.18], [1.81, 6.28, 15.2], [-0.91, 7.84, 15.12], [-2.71, 7.85, 15.74], [0.0, 9.4, 15.74], [-0.01, 6.28, 15.74], [-2.72, 7.85, 17.64], [0.0, 9.41, 17.64], [-0.01, 6.27, 17.64], [-3.63, 9.41, 18.22], [1.81, 6.27, 18.19], [-0.91, 7.84, 18.21], [-3.31, 7.84, 10.73], [-2.42, 5.24, 10.73], [0.3, 5.76, 10.73], [4.54, 6.27, 1.93], [3.16, 8.62, 1.93], [0.45, 8.64, 1.93], [7.25, 6.27, 1.94], [5.89, 5.47, 4.16], [4.53, 7.84, 4.13], [1.8, 7.85, 4.16], [3.18, 5.5, 4.15], [4.53, 9.41, 6.36], [5.89, 7.06, 6.36], [3.17, 7.06, 6.36], [1.81, 9.41, 6.36], [5.89, 8.59, 8.58], [7.26, 6.27, 8.63], [4.5, 6.29, 8.58], [3.2, 8.65, 8.58], [2.68, 7.84, 12.73], [2.78, 4.8, 12.76], [5.46, 6.24, 12.73], [1.81, 9.4, 13.29], [7.24, 6.27, 13.32], [4.53, 7.84, 13.18], [1.81, 9.41, 15.18], [7.25, 6.27, 15.2], [4.53, 7.84, 15.12], [2.72, 7.85, 15.74], [5.44, 9.4, 15.74], [5.43, 6.28, 15.74], [2.72, 7.85, 17.64], [5.44, 9.41, 17.64], [5.43, 6.27, 17.64], [1.81, 9.42, 18.22], [7.25, 6.28, 18.19], [4.53, 7.84, 18.21], [2.1, 7.84, 10.73], [3.06, 5.26, 10.74], [5.75, 5.74, 10.73], [1.81, 3.14, 11.14]], "top_of_the_easiest_route_A": [[0.44, 2.36, 23.18], [-0.91, 4.7, 23.17], [1.83, 4.71, 23.18], [3.16, 2.33, 23.18], [-0.91, 4.7, 20.17], [4.53, 1.56, 20.08], [1.81, 3.13, 20.09], [0.01, 3.1, 20.73], [2.68, 4.7, 20.73], [2.74, 1.59, 20.73], [-2.28, 7.07, 23.18], [-3.63, 9.41, 23.17], [-0.89, 9.42, 23.18], [0.45, 7.04, 23.18], [-3.63, 9.41, 20.17], [1.81, 6.27, 20.08], [-0.91, 7.84, 20.09], [-2.7, 7.81, 20.73], [-0.04, 9.41, 20.73], [0.02, 6.3, 20.73], [3.16, 7.07, 23.18], [1.81, 9.41, 23.17], [4.55, 9.42, 23.18], [5.88, 7.04, 23.18], [1.81, 9.41, 20.17], [7.25, 6.27, 20.08], [4.53, 7.84, 20.09], [2.73, 7.81, 20.73], [5.4, 9.41, 20.73], [5.45, 6.3, 20.73], [1.84, 1.54, 1.92], [0.46, 3.9, 1.93], [-2.26, 3.92, 1.92], [4.54, 1.55, 1.94], [3.2, 0.74, 4.14], [1.84, 3.11, 4.13], [-0.9, 3.1, 4.11], [0.49, 0.76, 4.14], [1.86, 4.67, 6.37], [3.2, 2.31, 6.38], [0.48, 2.31, 6.32], [-0.86, 4.66, 6.35], [3.22, 3.84, 8.63], [4.59, 1.54, 8.62], [1.78, 1.54, 8.54], [0.52, 3.86, 8.52], [-0.09, 3.17, 12.71], [-0.05, 0.13, 12.84], [2.65, 1.62, 12.78], [-0.94, 4.85, 13.11], [4.45, 1.6, 13.32], [1.74, 3.21, 13.19], [-0.96, 4.78, 15.08], [4.48, 1.6, 15.2], [1.76, 3.2, 15.12], [-0.05, 3.22, 15.72], [2.65, 4.75, 15.75], [2.66, 1.62, 15.75], [-0.03, 3.18, 17.63], [2.69, 4.73, 17.64], [2.68, 1.59, 17.64], [-0.93, 4.73, 18.23], [4.5, 1.58, 18.2], [1.78, 3.16, 18.21], [-0.64, 2.96, 10.71], [0.22, 0.42, 10.78], [2.87, 1.2, 10.78], [-0.88, 6.25, 1.93], [-2.27, 8.6, 1.93], [-4.97, 8.63, 1.93], [1.83, 6.26, 1.94], [0.49, 5.45, 4.14], [-0.89, 7.82, 4.11], [-3.61, 7.82, 4.16], [-2.23, 5.47, 4.14], [-0.86, 9.36, 6.35], [0.51, 7.01, 6.34], [-2.23, 7.02, 6.36], [-3.58, 9.37, 6.38], [0.55, 8.54, 8.58], [1.87, 6.2, 8.62], [-0.85, 6.23, 8.49], [-2.19, 8.58, 8.58], [-2.86, 7.88, 12.79], [-2.82, 4.74, 12.73], [-0.09, 6.54, 12.79], [-3.73, 9.46, 13.3], [1.71, 6.37, 13.27], [-1.04, 8.01, 13.32], [-3.7, 9.46, 15.19], [1.75, 6.32, 15.18], [-0.99, 7.94, 15.21], [-2.79, 7.9, 15.77], [-0.05, 9.48, 15.77], [-0.07, 6.33, 15.72], [-2.76, 7.88, 17.66], [-0.02, 9.44, 17.66], [-0.04, 6.3, 17.63], [-3.66, 9.44, 18.24], [1.78, 6.3, 18.2], [-0.94, 7.87, 18.2], [-3.27, 7.78, 10.77], [-3.15, 4.66, 10.73], [-0.32, 7.24, 10.79], [4.55, 6.25, 1.93], [3.18, 8.61, 1.92], [0.47, 8.62, 1.92], [7.26, 6.26, 1.94], [5.92, 5.45, 4.16], [4.55, 7.81, 4.13], [1.82, 7.82, 4.15], [3.21, 5.47, 4.16], [4.58, 9.38, 6.34], [5.94, 7.03, 6.34], [3.21, 7.03, 6.37], [1.86, 9.38, 6.35], [6.0, 8.55, 8.56], [7.28, 6.2, 8.58], [4.56, 6.24, 8.56], [3.31, 8.61, 8.58], [2.64, 7.92, 12.78], [2.63, 4.83, 12.66], [5.4, 6.26, 12.76], [1.74, 9.48, 13.32], [7.18, 6.36, 13.34], [4.47, 7.85, 13.24], [1.76, 9.46, 15.21], [7.19, 6.34, 15.22], [4.48, 7.87, 15.15], [2.67, 7.89, 15.75], [5.41, 9.44, 15.72], [5.38, 6.31, 15.76], [2.69, 7.88, 17.64], [5.42, 9.43, 17.62], [5.4, 6.29, 17.65], [1.79, 9.44, 18.24], [7.22, 6.31, 18.2], [4.5, 7.87, 18.21], [2.18, 7.91, 10.76], [3.15, 5.32, 10.71], [5.73, 5.69, 10.74], [-0.61, 4.99, 11.1]]}, "run_times": ["search for forms and paths on the learned potential PET-MAD, 22 runs (107 to 142 atoms): 2 to 555 s each on 8 vCPUs (AMD EPYC, Intel Xeon).", "search for forms and paths on the learned potential PET-MAD, 2 runs (140 to 142 atoms): 846 to 6,215 s each on 16 vCPUs (AMD EPYC, Intel Xeon).", "force constants on the learned potential PET-MAD, from which DFT's optimiser starts, 5 runs (141 to 142 atoms): 39 to 108 s each on 8 vCPUs (AMD EPYC, Intel Xeon).", "r²SCAN relaxations of forms, paths and saddles in our DFT code, 11 runs (141 to 142 atoms): 11 to 130 s each on one H100.", "r²SCAN single point, with a search for lower electronic states, in our DFT code, 11 runs (107 to 142 atoms): 45 to 71 s each on one H100.", "PBEsol stresses of the perfect crystal, for its lattice, in our DFT code (1 atoms): 5 s on 16 vCPUs (AMD EPYC).", "PBEsol single point, with a search for lower electronic states, in our DFT code, 7 runs (107 to 142 atoms): 24 to 28 s each on one H100.", "RPBE stresses of the perfect crystal, for its lattice, in our DFT code (1 atoms): 5 s on 16 vCPUs (AMD EPYC).", "RPBE single point, with a search for lower electronic states, in our DFT code, 7 runs (107 to 142 atoms): 25 to 34 s each on one H100.", "r²SCAN single point, with a search for lower electronic states, in our DFT code, 2 runs (108 to 141 atoms): 47 to 49 s each on one H200.", "PBEsol single point, with a search for lower electronic states, in our DFT code, 2 runs (108 to 141 atoms): 143 to 405 s each on 16 vCPUs (AMD EPYC, Intel Xeon).", "RPBE single point, with a search for lower electronic states, in our DFT code, 2 runs (108 to 141 atoms): 128 to 1,003 s each on 16 vCPUs (AMD EPYC, Intel Xeon).", "r²SCAN relaxations of forms, paths and saddles in our DFT code, 9 runs (107 to 109 atoms): 158 to 3,020 s each on 8 vCPUs (AMD EPYC 9755, Intel Xeon).", "r²SCAN single point, with a search for lower electronic states, in our DFT code (108 atoms): 1,274 s on 16 vCPUs (Intel Xeon).", "PBEsol single point, with a search for lower electronic states, in our DFT code (108 atoms): 22 s on one H200.", "RPBE single point, with a search for lower electronic states, in our DFT code (108 atoms): 22 s on one H200."]}